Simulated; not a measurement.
{"formula": "Rb3Li3Sb2", "space_group": "R-3m", "property": "refractive index and optical absorption", "method": {"name": "r²SCAN+rVV10 by independent particles, moved to HSE06's gap, without excitons, local fields, phonons or spin–orbit coupling", "program": "dft", "known_error": "In our tests on 54 crystals with direct gaps over 1.2 eV, it missed the refractive index measured below the gap by 3% on average, while Abbe numbers were about a quarter too high, and absorption near the edge was often only half the measured."}, "notes": ["If p, d or f levels of Sb form a band edge, spin–orbit coupling mixes them, which can shrink the spread between polarisations.", "The onsets share the error of HSE06's gap. In our tests on 150 semiconductors to which it gave 1 to 4 eV, HSE06 missed the measured gap by 0.3 eV on average, and was up to about 1 eV too narrow in ionic ones.", "The remaining notes are on the crystal's structure and ground state.", "The gap in r²SCAN+rVV10 is typically 20 to 30% too narrow, by our tests."], "caution": "Some of these results are doubtful; see the notes after them.", "structure": {"cell": {"a": 6.43, "c": 23.896}, "sites": [["Rb", "3a", 0, 0, 0], ["Rb", "6c", 0, 0, 0.4002], ["Li", "9d", 0.5, 0, 0.5], ["Sb", "6c", 0, 0, 0.2473]], "relaxed_in": "r²SCAN+rVV10", "starting_structure": "a calculated one, made by putting other elements into a structure from the Materials Project or the Crystallography Open Database and relaxing it with the learned potential PET-OMat"}, "values": {"refractive_index_at_long_wavelengths": 2.44, "electronic_permittivity": 5.95, "refractive_index_at_589_nm": 3.17, "refractive_index_at_589_nm_by_polarisation": {"across c": 3.23, "along c": 3.03}, "birefringence_at_long_wavelengths": 0.021, "birefringence_at_589_nm": 0.204, "abbe_number": null, "onset_of_direct_absorption_at_1_per_μm_eV": 1.87, "onset_above_band_gap_eV": 0.24, "onset_of_direct_absorption_at_10_per_μm_eV": 2.33, "direct_absorption_at_589_nm_per_μm": 4.1, "efficiency_of_an_ideal_solar_cell_0.5_μm_thick_by_direct_absorption_percent": 21.2}, "ground_state": {"method": "r²SCAN+rVV10", "program": "dft", "energy_above_hull_meV_per_atom": 42, "magnetic_order": "none"}, "notes_on_the_results": {"notes": ["Every transition is moved up by 0.17 eV, which makes the least direct gap 1.84 eV, as in HSE06. The band gap in HSE06 is 1.63 eV, and without phonons nothing is absorbed between the two.", "The transition across r²SCAN+rVV10's least direct gap, at Γ, is allowed: its Kane energy 2|p|²/m is 4.39 eV, as a mean over polarisations (6.6 across c and 0.00 along c). That is summed over the 2 transitions within about 0.03 eV of the lowest. Another strong transition lies only 0.11 eV higher, and isn't counted.", "Some polarisation reaches 1 per μm at 1.86 eV, and at 1.96 eV all of them do, a spread of 0.10 eV. By axis, it is first reached at 1.86 eV across c and 1.96 eV along c.", "Up to 9 eV, the mean ε₂, smoothed by 0.1 eV, has peaks of 14 at 3.3 eV, 5.2 at 4.6 eV, 2.8 at 5.8 eV and 1.5 at 8.3 eV.", "Light of 589 nm lies above the direct gap, so the index there is the real part of a complex one, which we haven't tested and which can change fast with the wavelength. The mean index rises by 0.4971 from 656 to 486 nm, for an Abbe number of 4.4, which doesn't count, since the crystal absorbs at or near those wavelengths.", "Sunlight (AM1.5G) offers 24.6 mA/cm² above the band gap of 1.63 eV, of which a film 500 nm thick on a mirror, with no reflection at its front, absorbs 17.4 by direct transitions. With only the radiative loss of a perfect absorber with that gap, a film's efficiency would be 21.2%.", "Spin–orbit coupling, which is left out, narrows the least direct gap by 0.16 eV, and may move the onsets by as much. The absorption at 589 nm could then be much stronger."]}, "run_times": {"this_property": ["HSE06 single point with band energies (8 atoms, 108 k-points, bands at 3 k-points): 25 s on 16 vCPUs (Intel Xeon).", "r²SCAN+rVV10 single point with independent-particle optics (8 atoms, 108 k-points, 82 bands, k·p interpolation between the k-points): 55 s on 4 vCPUs (Intel Xeon).", "r²SCAN+rVV10 single point with independent-particle optics (8 atoms, 108 k-points, 1 k-point for the optics, 17 empty bands): 33 s on 4 vCPUs (Intel Xeon).", "Together these used 13 vCPU-minutes."]}}